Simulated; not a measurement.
{"series": "Ions by the loss of H from CHFX2, in the gas", "what_changes": "the ligand X", "about": "These values are gathered from the members' own records, and the series may have further members that aren't given here. A pair of members is compared in the methods that have both. The methods disagree on it if two put it in opposite orders, each by more than any stated margin, and it's otherwise too close to tell if one is within that margin. Signs are counted likewise. A percentage is null where the mean size is within the margin. Agreement between methods doesn't show that they're right.", "quantities": [{"quantity": "the threshold at 0 K of dissociative attachment, with the electron on what is lost, in eV", "methods_and_checks": ["A threshold is the least energy that an electron has to bring for the parts at rest, with no barrier or resonance calculated, and a negative one means that the step gives out energy. Single points in PySCF, in a triple-zeta basis with diffuse functions (quadruple zeta for CCSD(T)), on ωB97X-D3(BJ) structures, with a shared spin–orbit shift and, unless the value is vertical, zero-point energy. A member may never have been made. Each ion has the lowest form that any start reached. Other isomers weren't searched for, and may lie lower. Thresholds of attachment aren't checked against measurements."], "members": [{"member": "e⁻ + CHFCl2 → CFCl2 + H⁻ (X = Cl)", "ωB97M-V": 3.37, "PBE0-D3(BJ)": 3.34, "r²SCAN-D4": 3.19, "B2GP-PLYP-D3(BJ)": 3.52, "CCSD(T)": 3.43}, {"member": "e⁻ + CHFBr2 → CFBr2 + H⁻ (X = Br)", "ωB97M-V": 3.35, "PBE0-D3(BJ)": 3.34, "r²SCAN-D4": 3.18, "B2GP-PLYP-D3(BJ)": 3.51, "CCSD(T)": 3.39}, {"member": "e⁻ + CHFI2 → CFI2 + H⁻ (X = I)", "ωB97M-V": 3.26, "PBE0-D3(BJ)": 3.25, "r²SCAN-D4": 3.08, "B2GP-PLYP-D3(BJ)": 3.42, "CCSD(T)": 3.28}], "agreement": {"margin": 0.05, "all methods": {"on_each_member's_sign": {"agree": 3, "disagree": 0}, "on_each_pair's_order": {"agree": 2, "disagree": 0, "too_close_to_tell": 1}}, "PBE0-D3(BJ) against ωB97M-V": {"on_each_member's_sign": {"agree": 3, "disagree": 0}, "on_each_pair's_order": {"agree": 2, "disagree": 0, "too_close_to_tell": 1}, "mean_difference": -0.0167, "mean_absolute_difference_as_percent_of_the_mean_size": 0.5, "mean_absolute_difference_in_changes_between_members_as_percent_of_their_mean_size": 18.2}, "r²SCAN-D4 against ωB97M-V": {"on_each_member's_sign": {"agree": 3, "disagree": 0}, "on_each_pair's_order": {"agree": 2, "disagree": 0, "too_close_to_tell": 1}, "mean_difference": -0.177, "mean_absolute_difference_as_percent_of_the_mean_size": 5.3, "mean_absolute_difference_in_changes_between_members_as_percent_of_their_mean_size": 9.1}, "B2GP-PLYP-D3(BJ) against ωB97M-V": {"on_each_member's_sign": {"agree": 3, "disagree": 0}, "on_each_pair's_order": {"agree": 2, "disagree": 0, "too_close_to_tell": 1}, "mean_difference": 0.157, "mean_absolute_difference_as_percent_of_the_mean_size": 4.7, "mean_absolute_difference_in_changes_between_members_as_percent_of_their_mean_size": 9.1}, "CCSD(T) against ωB97M-V": {"on_each_member's_sign": {"agree": 3, "disagree": 0}, "on_each_pair's_order": {"agree": 2, "disagree": 0, "too_close_to_tell": 1}, "mean_difference": 0.04, "mean_absolute_difference_as_percent_of_the_mean_size": 1.2, "mean_absolute_difference_in_changes_between_members_as_percent_of_their_mean_size": 36.4}}}, {"quantity": "the threshold at 0 K of dissociative ionisation, in eV", "methods_and_checks": ["A threshold is the least energy that an electron has to bring for the parts at rest, with no barrier or resonance calculated, and a negative one means that the step gives out energy. Single points in PySCF, in a triple-zeta basis with diffuse functions (quadruple zeta for CCSD(T)), on ωB97X-D3(BJ) structures, with a shared spin–orbit shift and, unless the value is vertical, zero-point energy. A member may never have been made. Each ion has the lowest form that any start reached. Other isomers weren't searched for, and may lie lower. The check that follows covers only the members that are marked as within it. On 16 measured thresholds of dissociative ionisation (of halomethanes, three hydrides and three carbonyls), ωB97M-V is off by a mean of 0.25 eV (2.1%), which passes the limit of 3% that was set beforehand, as do its trends."], "members": [{"member": "e⁻ + CHFCl2 → CFCl2⁺ + H + 2 e⁻ (X = Cl)", "note": "It's within the check.", "ωB97M-V": 12.22, "PBE0-D3(BJ)": 12.16, "r²SCAN-D4": 12.09, "B2GP-PLYP-D3(BJ)": 12.21, "CCSD(T)": 12.35}, {"member": "e⁻ + CHFBr2 → CFBr2⁺ + H + 2 e⁻ (X = Br)", "note": "It's within the check.", "ωB97M-V": 12.04, "PBE0-D3(BJ)": 11.95, "r²SCAN-D4": 11.88, "B2GP-PLYP-D3(BJ)": 11.98, "CCSD(T)": 12.13}, {"member": "e⁻ + CHFI2 → CFI2⁺ + H + 2 e⁻ (X = I)", "note": "It's within the check.", "ωB97M-V": 11.68, "PBE0-D3(BJ)": 11.54, "r²SCAN-D4": 11.45, "B2GP-PLYP-D3(BJ)": 11.52, "CCSD(T)": 11.65}], "agreement": {"margin": 0.05, "all methods": {"on_each_member's_sign": {"agree": 3, "disagree": 0}, "on_each_pair's_order": {"agree": 3, "disagree": 0}}, "PBE0-D3(BJ) against ωB97M-V": {"on_each_member's_sign": {"agree": 3, "disagree": 0}, "on_each_pair's_order": {"agree": 3, "disagree": 0}, "mean_difference": -0.0967, "mean_absolute_difference_as_percent_of_the_mean_size": 0.8, "mean_absolute_difference_in_changes_between_members_as_percent_of_their_mean_size": 14.8}, "r²SCAN-D4 against ωB97M-V": {"on_each_member's_sign": {"agree": 3, "disagree": 0}, "on_each_pair's_order": {"agree": 3, "disagree": 0}, "mean_difference": -0.173, "mean_absolute_difference_as_percent_of_the_mean_size": 1.4, "mean_absolute_difference_in_changes_between_members_as_percent_of_their_mean_size": 18.5}, "B2GP-PLYP-D3(BJ) against ωB97M-V": {"on_each_member's_sign": {"agree": 3, "disagree": 0}, "on_each_pair's_order": {"agree": 3, "disagree": 0}, "mean_difference": -0.0767, "mean_absolute_difference_as_percent_of_the_mean_size": 0.6, "mean_absolute_difference_in_changes_between_members_as_percent_of_their_mean_size": 27.8}, "CCSD(T) against ωB97M-V": {"on_each_member's_sign": {"agree": 3, "disagree": 0}, "on_each_pair's_order": {"agree": 3, "disagree": 0}, "mean_difference": 0.0633, "mean_absolute_difference_as_percent_of_the_mean_size": 0.7, "mean_absolute_difference_in_changes_between_members_as_percent_of_their_mean_size": 29.6}}}, {"quantity": "the threshold at 0 K of dissociative attachment, with the electron on what remains, in eV", "methods_and_checks": ["A threshold is the least energy that an electron has to bring for the parts at rest, with no barrier or resonance calculated, and a negative one means that the step gives out energy. Single points in PySCF, in a triple-zeta basis with diffuse functions (quadruple zeta for CCSD(T)), on ωB97X-D3(BJ) structures, with a shared spin–orbit shift and, unless the value is vertical, zero-point energy. A member may never have been made. Each ion has the lowest form that any start reached. Other isomers weren't searched for, and may lie lower. Thresholds of attachment aren't checked against measurements."], "members": [{"member": "e⁻ + CHFCl2 → CFCl2⁻ + H (X = Cl)", "ωB97M-V": 2.06, "PBE0-D3(BJ)": 2.09, "r²SCAN-D4": 1.94, "B2GP-PLYP-D3(BJ)": 2.07, "CCSD(T)": 2.06}, {"member": "e⁻ + CHFBr2 → CFBr2⁻ + H (X = Br)", "ωB97M-V": 1.77, "PBE0-D3(BJ)": 1.75, "r²SCAN-D4": 1.57, "B2GP-PLYP-D3(BJ)": 1.75, "CCSD(T)": 1.74}, {"member": "e⁻ + CHFI2 → CFI2⁻ + H (X = I)", "ωB97M-V": 1.55, "PBE0-D3(BJ)": 1.47, "r²SCAN-D4": 1.29, "B2GP-PLYP-D3(BJ)": 1.51, "CCSD(T)": 1.49}], "agreement": {"margin": 0.05, "all methods": {"on_each_member's_sign": {"agree": 3, "disagree": 0}, "on_each_pair's_order": {"agree": 3, "disagree": 0}}, "PBE0-D3(BJ) against ωB97M-V": {"on_each_member's_sign": {"agree": 3, "disagree": 0}, "on_each_pair's_order": {"agree": 3, "disagree": 0}, "mean_difference": -0.0233, "mean_absolute_difference_as_percent_of_the_mean_size": 2.4, "mean_absolute_difference_in_changes_between_members_as_percent_of_their_mean_size": 21.6}, "r²SCAN-D4 against ωB97M-V": {"on_each_member's_sign": {"agree": 3, "disagree": 0}, "on_each_pair's_order": {"agree": 3, "disagree": 0}, "mean_difference": -0.193, "mean_absolute_difference_as_percent_of_the_mean_size": 10.8, "mean_absolute_difference_in_changes_between_members_as_percent_of_their_mean_size": 27.5}, "B2GP-PLYP-D3(BJ) against ωB97M-V": {"on_each_member's_sign": {"agree": 3, "disagree": 0}, "on_each_pair's_order": {"agree": 3, "disagree": 0}, "mean_difference": -0.0167, "mean_absolute_difference_as_percent_of_the_mean_size": 1.3, "mean_absolute_difference_in_changes_between_members_as_percent_of_their_mean_size": 9.8}, "CCSD(T) against ωB97M-V": {"on_each_member's_sign": {"agree": 3, "disagree": 0}, "on_each_pair's_order": {"agree": 3, "disagree": 0}, "mean_difference": -0.03, "mean_absolute_difference_as_percent_of_the_mean_size": 1.7, "mean_absolute_difference_in_changes_between_members_as_percent_of_their_mean_size": 11.8}}}]}